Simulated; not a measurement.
{"formula": "Nd11Ni4In9", "space_group": "Cmmm", "property": "plasma frequency and Fermi velocity", "method": {"name": "r²SCAN", "program": "Our DFT code and BoltzTraP2 26.3.1", "known_error": "In our tests on 28 metals, its plasma frequencies missed the measured ones by 13% in the median and were mostly too high, most of all in the magnets Fe and FeSn, at 1.7 and 2.6 times the measured."}, "notes": ["BoltzTraP2 interpolated the bands from 7888 irreducible k-points. The sums over the Fermi surface are at 300 K, without spin–orbit coupling. The plasma frequency is Drude's, unscreened. All electrons are taken to have one mean free path λ, which isn't calculated. Correlations that make electrons heavier are left out.", "The remaining notes are on the crystal's structure and ground state.", "Nd is calculated as trivalent, with its 4f electrons held in the core, so their moment and levels are left out. Its PAW file is pslibrary's, regenerated with an added f projector that was set by agreement with VASP."], "structure": {"cell": {"a": 14.802, "b": 22.176, "c": 3.762}, "sites": [["Nd", "2a", 0, 0, 0], ["Nd", "4g", 0.3133, 0, 0], ["Nd", "4i", 0, 0.1622, 0], ["Nd", "4i", 0, 0.3748, 0], ["Nd", "8p", 0.2475, 0.1692, 0], ["Ni", "8q", 0.1534, 0.3984, 0.5], ["In", "2c", 0.5, 0, 0.5], ["In", "8q", 0.102, 0.2655, 0.5], ["In", "8q", 0.1511, 0.0694, 0.5]], "relaxed_in": "r²SCAN", "starting_structure": "a calculated one from the Materials Project"}, "values": {"plasma_frequency_eV": 2.32, "rms_fermi_velocity_1e5_m_per_s": 2.95, "resistivity_times_mean_free_path_1e-16_ohm_m2": 30.8, "lowest_plasma_frequency_eV": 1.55, "highest_plasma_frequency_eV": 3.25, "resistivity_times_mean_free_path_along_best_axis_1e-16_ohm_m2": 15.9, "resistivity_times_mean_free_path_along_worst_axis_1e-16_ohm_m2": 60.7}, "ground_state": {"method": "r²SCAN", "program": "our DFT code", "energy_above_hull_meV_per_atom": 0, "magnetic_order_without_4f_moments": "none"}, "notes_on_the_results": {"notes": ["The plasma frequency is 3.25 eV along c, 1.77 along b and 1.55 along a, with a root mean square of 2.32. On their own k-mesh, these sums have 0.61 states per eV and atom at the Fermi level.", "The resistivity times λ is 15.9 × 10⁻¹⁶ Ω m² along c, 56.2 along b and 60.7 along a, with a harmonic mean of 30.8."]}, "run_times": {"this_property": ["Our DFT code, r²SCAN single point with band energies, 26 runs (24 atoms, 99 k-points): from 25 s (bands at 33 k-points) to 5.1 min (bands at 789 k-points) on 16 vCPUs, summing to 53 min.", "BoltzTraP2, band interpolation and Boltzmann transport, 6 runs (24 atoms, 15 bands): from 3 s (33 irreducible k-points) to 70 s (2,934 irreducible k-points) on 4 vCPUs (AMD EPYC), summing to 99 s.", "BoltzTraP2, band interpolation and Boltzmann transport (24 atoms, 15 bands, 7,888 irreducible k-points): 4.8 min on 32 vCPUs (AMD EPYC).", "Together these used 17 vCPU-hours."]}}